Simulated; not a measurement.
{"material": "amorphous Sb₃₄Ge₃₁Te₃₅", "family": "infrared chalcogenide glasses", "design": {"base": "Ge", "second": "Te", "second_percent": 35, "third": "Sb", "third_percent": 34, "fourth": null, "fourth_percent": 0}, "nominal_atomic_percent": {"Ge": 31.0, "Sb": 34.0, "Te": 35.0}, "method": "A learned potential (a NEP) cooled 6 melts of about 100 atoms (starting temperature 1200 K) at 0.7 K/ps, under 0.3 GPa, and another, PET-MAD, annealed them. r²SCAN+rVV10 then relaxed each glass's atoms and volume at 0 K. The melts were cooled under a load, which was chosen to bring six trial glasses near their measured densities. So fast a quench leaves more disorder than a real glass has, and the composition may really crystallise or unmix. The cells were relaxed in r²SCAN+rVV10 at one k-point, without spin, first by VASP and then more tightly by our DFT code, which moved a cell's atoms by up to 0.97 Å. The density, the neighbours, the spectrum and HSE06's levels are our DFT code's, of the cells as it left them. The moduli, the formation energy and any dielectric constant are VASP's, of the cells as VASP had left them. A cell counts as relaxed if no force is over 0.15 eV/Å. A learned potential proposes how the ions follow a strain or a field, and directions in which it slides are pinned. That can leave one cell's modulus a fifth too high. The moduli are Voigt's averages, an upper bound. Neighbours are counted within 0.4 Å of the sum of their covalent radii but not across four-membered rings, and their means are over the atoms. The mean bond length averages each kind of bond's median. The formation energy is from the elements' crystals and molecules, whose runs had their own cutoff and k-meshes, with no correction. The electrons' responses are plain r²SCAN's. The spectrum is our DFT code's, of independent electrons on a 2×2×2 mesh, with the empty bands raised by HSE06's shift. Tauc's line is fitted where α is 100,000 to 400,000 per cm. The index is at 1550 nm, from that spectrum alone. The index leaves out the defects' absorption, below the Tauc gap or under 0.25 eV in r²SCAN. A nearly gapless cell's index can be a fifth from the others'. The gap between a cell's HSE06 levels is left out where its gap at Γ in r²SCAN+rVV10 is under 0.25 eV, as such a cell may have a lower state with spin. In plain r²SCAN the mean gap of the cells whose HSE06 gaps are given is 0.43 eV at Γ, but 0.17 eV on the spectrum's mesh, so a gap at Γ can overstate a cell's band gap.", "check_against_measurements": {"summary": "Against measurements on chalcogenide films and glasses, this method's mean error, and its root-mean-square error in a change, were: density 3% low and 4% (32 cases, and 1 with no value); Young's modulus 14% low and 20% (32 cases); index 7% high and 11% (18 cases); dielectric constant κ 4% high and 24% (8 cases, and 2 with no value); Tauc gap 22% low and 29% (27 cases). Over amorphous materials of all sorts, they were 1% high and 2% for 50 bond lengths, and 1% high and 13% for 53 coordination numbers. Between like materials the Tauc gap did no better than predicting no change. There were too few cases to judge dielectric constant κ. No formation energy or thermal conductivity was compared. The check didn't have our DFT code's relaxation, spectra and levels, so the errors with those are untested.", "properties": {"density": {"bar": "met", "least_change_taken_as_resolved": "10%"}, "Young's modulus": {"bar": "missed, with an error in a change of 20%, against a bar of 13% and 44% for predicting no change", "least_change_taken_as_resolved": "22%"}, "refractive index": {"bar": "missed, with an error in a change of 11%, against a bar of 3.5% and 22% for predicting no change", "least_change_taken_as_resolved": "13%"}, "mean bond length": {"bar": "missed, with an error in a change of 2.7% among films, against a bar of 2% and 22% for predicting no change", "least_change_taken_as_resolved": "4%"}, "mean coordination number": {"bar": "missed, with an error in a change of 13% (15% among films), against a bar of 10% and 69% for predicting no change", "least_change_taken_as_resolved": "17%"}}, "failed": {"Tauc gap, between like materials": "an error in a change of 29%, against a bar of 9% and 24% for predicting no change"}}, "density_g_per_cm3": {"mean": 5.779, "standard_error": 0.021, "cells": 6}, "youngs_modulus_gpa": null, "refractive_index": {"mean": 5.21, "standard_error": 0.099, "cells": 6}, "tauc_gap_ev": {"mean": 0.412, "standard_error": 0.034, "cells": 6}, "mean_coordination": {"mean": 3.037, "standard_error": 0.024, "cells": 6}, "mean_bond_length_angstrom": {"mean": 2.732, "standard_error": 0.003, "cells": 6}, "formation_energy_ev_per_atom": {"mean": 0.083, "standard_error": 0.003, "cells": 6}, "reuss_lower_bound_on_youngs_modulus_gpa": null, "neighbours": {"Ge": {"Ge": {"number": 1.28, "median_distance_angstrom": 2.498}, "Sb": {"number": 1.075, "median_distance_angstrom": 2.703}, "Te": {"number": 1.446, "median_distance_angstrom": 2.665}}, "Sb": {"Ge": {"number": 0.98, "median_distance_angstrom": 2.703}, "Sb": {"number": 1.216, "median_distance_angstrom": 2.918}, "Te": {"number": 0.961, "median_distance_angstrom": 2.879}}, "Te": {"Ge": {"number": 1.281, "median_distance_angstrom": 2.665}, "Sb": {"number": 0.933, "median_distance_angstrom": 2.879}, "Te": {"number": 0.029, "median_distance_angstrom": 2.869}}}, "spectrum": {"note": "Near and below the gap it includes the defect states that so fast a quench leaves. There one cell's transition can dominate, and so coarse a mesh can exaggerate it. Points that those lowest transitions dominate are left out.", "photon_energy_ev": [0.9, 1.4, 1.9, 2.4, 2.9, 3.4], "epsilon_2": [11.714, 17.176, 20.335, 21.472, 20.44, 18.253]}, "each_cells_hse06_gap_between_levels_at_gamma_ev": [null, 0.424, 0.469, 0.801, 0.634, 0.726], "hse06_shift_of_the_spectrum_ev": 0.232, "each_cells_refractive_index": [5.048, 4.857, 5.296, 5.137, 5.499, 5.42], "notes_on_the_results": {"why_null": "Values of youngs_modulus_gpa and reuss_lower_bound_on_youngs_modulus_gpa that aren't known to be sound are left out.", "remarks": ["Cell 1 gave no response to a field. As VASP had left it, its gap in r²SCAN is under 0.25 eV, which is too narrow for a finite field.", "Cell 2 gave no response to a field. As VASP had left it, its gap in r²SCAN is under 0.25 eV, which is too narrow for a finite field.", "Cell 3 gave no response to a field. As VASP had left it, its gap in r²SCAN is under 0.25 eV, which is too narrow for a finite field.", "Cell 4 gave no response to a field. As VASP had left it, its Born charges missed their sum rule by over 0.1 e an atom, as a stalled run's can, and it is left out.", "HSE06's highest filled and lowest empty levels at Γ may be a defect's.", "HSE06's shift is how much further apart it puts the six levels on each side of the gap, on average, than r²SCAN does.", "Tauc's line is fitted to the cells' mean r²SCAN spectrum of independent electrons, raised by HSE06's shift, where α is 100,000 to 400,000 cm⁻¹.", "The cells that have a spectrum have a mean density of 5.779 g/cm³.", "These cells' mean spectrum absorbs at the index's wavelength (α is about 90,000 cm⁻¹), so that figure is the real part."]}, "run_times": ["melt and quench on a learned NEP in LAMMPS, and an anneal on PET-MAD-S 1.6, 6 runs (100 atoms): 921 to 1,189 s each on 4 vCPUs (AMD EPYC, Intel Xeon).", "r²SCAN+rVV10 relaxation in our DFT code, 6 runs (100 atoms): 65 to 177 s each on 8 vCPUs (AMD EPYC).", "r²SCAN optical spectrum and HSE06 levels in our DFT code, 6 runs (100 atoms): 108 to 190 s each on 16 vCPUs (AMD EPYC, Intel Xeon)."]}